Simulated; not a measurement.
{"material": "P4₂/n Zr₃Si(100) on P6₃/mmc Dy(10-10)", "family": "joints between two conductors", "design": {"substrate": "Dy", "film": "Zr3Si", "fit": 1}, "method": "One abrupt interface between two stoichiometric slabs in vacuum, at 0 K, with the film strained to the substrate. Indices are on the axes of each space group's standard setting. Each crystal was relaxed beforehand in r²SCAN+rVV10 in VASP. The learned potential PET-MAD ranked its faces and endings, and with D3 chose the arrangement, and but for magnetic metals and some other magnets set the film's thinning and inner displacements and each slab's far face, which DFT holds as they are. r²SCAN+rVV10 in our DFT code (PAW, 480 eV, dipole correction) relaxed up to 6 Å on each side of the interface, and the same atoms of each slab alone, for up to three pairs of endings. The values are those of the pair with the highest work of separation less the cost of its two cuts, which is the potential's less what the bare slabs gain in DFT.", "check_against_measurements": {"summary": "The works were compared with published values for 30 pairs. The 6 pairs of solid elements, whose values rest on estimated surface energies, were 0.27 J/m² off (root mean square), but the 24 of a metal on a carbide, nitride or boride, mostly measured as liquid drops and then raised by 28% (the median by which the solid metals' calculated surface energies exceed their liquids' measured surface tensions), were 1.3 J/m² too high on average, and their differences hardly beat predicting none (1.15 against 1.26 J/m²). The work functions of 41 faces, nearly all of elements, were 0.31 eV off, and 0.11 eV too low on average. Works between other compounds, and the distance, are unchecked. About a fifth of the library was added after this comparison: most of its magnets, ordered alloys and semimetals, every crystal of over 24 atoms, and those with Pr, Nd or a noble gas.", "properties": {"work of separation": {"bar": "missed, with an error in a change of 1.18 J/m², against a bar of 0.45 and 1.44 for predicting no change", "least_change_taken_as_resolved": "1.45 J/m²"}, "contact potential": {"bar": "missed, with an error in a change of 0.41 eV, against a bar of 0.30 and 0.82 for predicting no change", "least_change_taken_as_resolved": "0.45 eV"}}}, "known_limit": "Where our DFT code holds a lanthanide's 4f shell in the core, it uses pslibrary's PAW files with an added f projector. That projector was set by agreement with VASP, so a repeat in VASP isn't wholly independent.", "warnings": ["The 4f electrons of Dy are held in the core, as for a trivalent atom, by pslibrary's PAW files with an added f projector that was set by agreement with VASP.", "Only those faces of Zr₃Si that have small cells were tried, so it may have one of lower energy.", "Nothing tests how far the two crystals would react in time, or whether this interface could be grown. Other faces, endings or oxygen contents can give very different values."], "caution": "Some of these results are doubtful; see the notes after them.", "substrate": {"formula": "Dy", "space_group": "P6_3/mmc", "lattice_lengths_A": [3.62, 3.62, 5.563], "face": "(10-10)", "cells_in_the_ending": 1, "outer_planes_before_relaxing": "Dy, Dy at 1.0 Å", "bare_work_function_eV": 3.47}, "film": {"formula": "Zr3Si", "space_group": "P4_2/n", "lattice_lengths_A": [11.0, 11.0, 5.432], "face": "(100)", "cells_in_the_ending": 1, "outer_planes_before_relaxing": "ZrSi, ZrSi at 0.8 Å, Zr₂ at 1.5 Å, Zr at 2.0 Å", "on_the_relaxed_bare_face": "each element's outermost atom lies at a depth of 0.0 Å for Si and 0.1 Å for Zr", "note": "The lattice lengths are the unstrained crystal's, and the bare levels the strained film's.", "bare_work_function_eV": 3.79}, "fit": "1 cell of Zr₃Si(100) on 3 of Dy(10-10), with [001] along [0001], in 60.4 Å² and 72 atoms; the film is strained by +2.4% and −1.3% in the plane and −0.3% along its normal", "values": {"work_of_separation_J_per_m2": 2.77, "shortest_distance_across_A": 2.83, "contact_potential_eV": 0.32}, "standard_errors": {}, "definitions": {"work_of_separation_J_per_m2": "The energy to part the interface into two relaxed slabs, with the film still strained.", "shortest_distance_across_A": "The shortest distance between an atom of the substrate and one of the film.", "contact_potential_eV": "The film's work function less the substrate's, on the bare faces that join."}, "search": ["the learned potential PET-MAD, with D3's dispersion, relaxed 30 placings of 3 pairs of endings, and has a work of separation of 2.81 J/m² for this one", "Dy ends, before relaxing and in one cell of its face, in Dy, Dy at 1.0 Å", "Zr₃Si ends, before relaxing and in one cell of its face, in ZrSi, ZrSi at 0.8 Å, Zr₂ at 1.5 Å, Zr at 2.0 Å", "the potential has no spin, and was given Y in place of Dy"], "other_endings": ["in the same DFT with Zr₃Si ending in Zr₂, Zr at 0.6 Å, ZrSi at 1.2 Å, Zr at 1.5 Å, which ranks 0.09 J/m² behind: contact potential −0.01 eV and work of separation 2.68 J/m², with a bare work function of 3.46 eV for Zr₃Si and Zr–Dy nearest across (its joined cell's furthest atom, of Dy, moved 0.56 Å)", "in the same DFT with Zr₃Si ending in ZrSi, Zr₂ at 0.7 Å, Zr at 1.2 Å, ZrSi at 1.8 Å, which ranks 0.12 J/m² behind: contact potential +0.13 eV and work of separation 2.62 J/m², with a bare work function of 3.60 eV for Zr₃Si and Zr–Dy nearest across (its joined cell's furthest atom, of Dy, moved 1.22 Å; less sure, for a rearranged joined cell)"], "bonding": "shortest distance across 2.83 Å (Si–Dy, the film's atom first); contacts within 1.17 times their covalent radii and 0.7 Å of both atoms' shortest: Si–Dy 11.6 per nm² at 2.83–3.43 Å, Zr–Dy 16.6 per nm² at 3.07–3.50 Å", "structure": {"cell_A": [[0.0, 5.563, 0.0], [-10.86, 0.0, 0.0], [0.0, 0.0, 40.96]], "symbols": "Dy Dy Dy Dy Dy Dy Dy Dy Dy Dy Dy Dy Dy Dy Dy Dy Dy Dy Dy Dy Dy Dy Dy Dy Zr Zr Zr Zr Si Zr Zr Si Zr Zr Zr Zr Si Zr Zr Si Zr Zr Zr Zr Si Zr Zr Si Zr Zr Zr Zr Si Zr Zr Si Zr Zr Zr Zr Si Zr Zr Si Zr Zr Zr Zr Si Zr Zr Si", "substrate_atoms": 24, "positions_from_the_learned_potential_A": [[-5.44, 4.17, 6.75], [-3.64, 1.39, 7.86], [-3.63, 4.17, 9.83], [-5.43, 1.39, 10.92], [-5.37, 4.18, 12.99], [-7.1, 1.41, 13.85], [-3.34, 4.12, 16.35], [-5.51, 1.58, 17.13], [-1.82, 4.17, 6.75], [-0.02, 1.39, 7.86], [-0.01, 4.17, 9.83], [-1.81, 1.39, 10.92], [-1.83, 4.18, 13.04], [-3.65, 1.38, 14.11], [-10.43, 4.02, 17.26], [-1.79, 1.24, 17.63], [-9.06, 4.17, 6.75], [-7.26, 1.39, 7.86], [-7.25, 4.17, 9.83], [-9.05, 1.39, 10.92], [-9.09, 4.19, 13.2], [-0.25, 1.41, 14.14], [-7.0, 4.2, 16.0], [-9.02, 1.25, 16.36], [-6.83, 3.48, 34.21], [-5.14, 1.03, 33.98], [-0.32, 2.58, 33.64], [-8.34, 0.97, 33.33], [-0.1, 5.43, 33.13], [-3.91, 3.76, 32.98], [-2.46, 1.08, 32.23], [-6.36, 5.02, 32.08], [-9.0, 3.82, 31.93], [-6.24, 2.29, 31.37], [-1.37, 3.93, 31.03], [-10.19, 1.27, 30.82], [-3.7, 2.64, 30.31], [-4.41, 5.37, 30.16], [-7.47, 5.36, 29.55], [-8.18, 2.65, 29.4], [-1.69, 1.22, 28.94], [-10.47, 4.01, 28.65], [-5.64, 2.28, 28.32], [-2.84, 3.87, 27.88], [-5.49, 5.01, 27.6], [-9.41, 1.1, 27.49], [-7.91, 3.76, 26.73], [-0.96, 5.42, 26.62], [-3.61, 0.99, 26.34], [-0.81, 2.59, 25.9], [-6.84, 0.86, 25.57], [-4.76, 3.65, 25.28], [-9.14, 2.22, 24.83], [-9.87, 5.06, 24.67], [-2.03, 5.06, 24.07], [-2.74, 2.23, 23.91], [-7.12, 3.64, 23.5], [-5.03, 0.85, 23.2], [-0.22, 2.59, 22.81], [-8.3, 1.0, 22.4], [-0.09, 5.42, 22.09], [-3.94, 3.76, 21.99], [-2.47, 1.09, 21.22], [-6.37, 5.0, 21.23], [-9.01, 3.87, 20.93], [-6.2, 2.28, 20.45], [-1.4, 3.98, 20.0], [-10.26, 1.3, 19.79], [-3.74, 2.58, 19.29], [-4.44, 5.23, 19.31], [-7.63, 5.4, 18.84], [-8.07, 2.68, 18.53]], "relaxed_positions_A": [[-5.44, 4.17, 6.75], [-3.64, 1.39, 7.86], [-3.63, 4.17, 9.83], [-5.43, 1.39, 10.92], [-5.37, 4.18, 12.98], [-7.05, 1.43, 13.79], [-3.29, 4.1, 16.19], [-5.53, 1.55, 17.02], [-1.82, 4.17, 6.75], [-0.02, 1.39, 7.86], [-0.01, 4.17, 9.83], [-1.81, 1.39, 10.92], [-1.87, 4.18, 12.96], [-3.69, 1.38, 13.99], [-10.41, 3.99, 17.11], [-1.73, 1.23, 17.57], [-9.06, 4.17, 6.75], [-7.26, 1.39, 7.86], [-7.25, 4.17, 9.83], [-9.05, 1.39, 10.92], [-9.1, 4.16, 13.24], [-0.43, 1.39, 14.14], [-6.97, 4.19, 15.94], [-9.03, 1.25, 16.14], [-6.8, 3.47, 34.11], [-5.1, 1.02, 33.89], [-0.28, 2.57, 33.54], [-8.31, 0.97, 33.24], [-0.07, 5.43, 33.04], [-3.87, 3.76, 32.88], [-2.43, 1.07, 32.13], [-6.33, 5.01, 31.98], [-8.96, 3.81, 31.84], [-6.2, 2.28, 31.28], [-1.33, 3.92, 30.93], [-10.15, 1.26, 30.72], [-3.66, 2.64, 30.22], [-4.38, 5.36, 30.07], [-7.43, 5.35, 29.45], [-8.14, 2.65, 29.3], [-1.65, 1.21, 28.85], [-10.44, 4.0, 28.56], [-5.6, 2.27, 28.23], [-2.81, 3.87, 27.79], [-5.46, 5.0, 27.51], [-9.37, 1.09, 27.4], [-7.87, 3.76, 26.64], [-0.92, 5.42, 26.52], [-3.57, 0.99, 26.25], [-0.78, 2.58, 25.81], [-6.8, 0.85, 25.47], [-4.73, 3.64, 25.18], [-9.1, 2.21, 24.74], [-9.83, 5.06, 24.57], [-2.0, 5.05, 23.97], [-2.71, 2.22, 23.81], [-7.08, 3.63, 23.39], [-4.99, 0.83, 23.11], [-0.18, 2.59, 22.72], [-8.26, 1.01, 22.32], [-0.03, 5.43, 22.0], [-3.93, 3.76, 21.88], [-2.43, 1.07, 21.13], [-6.35, 5.02, 21.1], [-8.95, 3.86, 20.85], [-6.2, 2.28, 20.33], [-1.35, 3.92, 19.94], [-10.25, 1.34, 19.74], [-3.71, 2.55, 19.21], [-4.4, 5.23, 19.15], [-7.65, 5.43, 18.72], [-8.08, 2.68, 18.38]], "largest_force_eV_per_A": 0.037}, "notes_on_the_results": {"warnings": ["In the joined cell, through much of the slab of Dy, some distances between neighbours have changed by about 0.3 Å beyond any strain, so it may no longer have the structure that is named."]}, "run_times": ["structure search with the learned potential PET-MAD and D3 (72 atoms): 151 s on 16 vCPUs (AMD EPYC).", "r²SCAN+rVV10 relaxation of a slab in our DFT code, 7 runs (24 to 72 atoms): 64 to 324 s each on 16 vCPUs (AMD EPYC, Intel Xeon).", "r²SCAN+rVV10 single point of a slab in our DFT code, 7 runs (24 to 72 atoms): 51 to 196 s each on 16 vCPUs (AMD EPYC)."]}